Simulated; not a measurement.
{"formula": "Sr2Mg4AlSn3", "space_group": "P-4m2", "property": "relaxed structure and formation energy", "method": {"name": "r²SCAN", "program": "dft", "known_error": "On alloys and other crystals with few anions or none in our tests, it missed measured formation enthalpies by 0.05 eV per atom and volumes by 1.5% on average. Its competing phases and elements may have used any of our builds. Put on one zero, their energies agreed within 0.13 meV per atom in nine of ten, but about one magnetic run in fifty ended in another state."}, "notes": ["A learned potential took the relaxation's first steps, and DFT finished it. No distortion of lower symmetry was looked for, except any that an order of spins or orbitals brings, so the crystal may be unstable against one.", "The values with spin–orbit coupling rest on a further run, with no atom moved. All the others leave it out.", "The hull is built from a list of measured and predicted phases of these elements, in the same method. Most of those were relaxed by a learned potential and then loosely by DFT, which in a few left the potential's cell as it was.", "The states at the Fermi level are averaged over about 0.1 eV.", "A label such as Mg1 counts that element's sites, in the structure's order.", "The formation energy is relative to fcc Sr (ferromagnetic in r²SCAN, unlike the real metal; the moments lower that metal by about 8 meV per Sr atom), hcp Mg, fcc Al and grey Sn.", "Our list of phases has no other structure of this formula, so none was compared.", "r²SCAN puts grey tin, the reference for Sn, about 0.1 eV per atom too far below white tin, the metal (against the real difference in Mehl et al., arXiv:2010.07168). So a metal's formation energy can be about 0.1 eV too high for each Sn atom, as our fit to measured intermetallics also finds, with a wide scatter. That changes its energy above the hull only where elemental Sn is a competing phase."], "values": {"formation_energy_eV_per_atom": -0.421, "energy_above_hull_meV_per_atom": 57, "cohesive_energy_eV_per_atom": 2.8, "band_gap_eV": 0.0, "states_at_fermi_level_per_eV_per_atom": 0.27, "unenhanced_sommerfeld_coefficient_mJ_per_K2_per_mol_of_atoms": 0.63, "density_g_per_cm3": 4.01, "volume_Å3_per_atom": 27.12, "magnetic_order": "none", "formation_energy_with_spin_orbit_eV_per_atom": -0.422, "band_gap_with_spin_orbit_eV": 0.0, "states_at_fermi_level_with_spin_orbit_per_eV_per_atom": 0.27, "dimensions_of_bonding": 3, "is_polar": false, "nearest_neighbours_Å": {"Mg–Sn": 2.78, "Mg–Al": 2.87, "Sr–Mg": 3.59}, "neighbours": {"Sr": "8 Mg (4 at 3.59 and 4 at 3.92 Å), 6 Sn (4 at 3.60 and 2 at 3.83 Å) and 2 Al at 3.83 Å", "Mg1 and Mg2": "4 Sn at 2.91 Å, 4 Mg at 3.32 Å and 4 Sr at 3.92 Å", "Mg3": "3 Sn (1 at 2.78 and 2 at 2.87 Å), 2 Al at 2.87 Å and 4 Sr at 3.59 Å", "Al": "4 Mg at 2.87 Å, 4 Sn at 3.32 Å and 4 Sr at 3.83 Å [distorted cuboctahedron]", "Sn1": "4 Mg at 2.87 Å, 4 Al at 3.32 Å and 4 Sr at 3.83 Å [distorted cuboctahedron]", "Sn2": "5 Mg (1 at 2.78 and 4 at 2.91 Å) and 4 Sr at 3.60 Å"}, "lowest_mixture_of_other_formulas": [{"formula": "SrMgSn", "space_group": "Pnma", "share_of_atoms": 0.6, "formation_energy_eV_per_atom": -0.667, "structure_is_from": "the Materials Project"}, {"formula": "Mg2Sn", "space_group": "Fm-3m", "share_of_atoms": 0.3, "formation_energy_eV_per_atom": -0.26, "structure_is_from": "the Materials Project"}, {"formula": "Al", "share_of_atoms": 0.1}], "energy_above_that_mixture_meV_per_atom": 57}, "structure": {"cell": {"a": 4.691, "c": 12.323}, "sites": [["Sr", "2g", 0, 0.5, 0.2544], ["Mg", "1a", 0, 0, 0], ["Mg", "1b", 0.5, 0.5, 0], ["Mg", "2g", 0, 0.5, 0.6341], ["Al", "1c", 0.5, 0.5, 0.5], ["Sn", "1d", 0, 0, 0.5], ["Sn", "2g", 0, 0.5, 0.8598]], "relaxed_in": "r²SCAN", "before_relaxation": {"source": "a calculated one from the Alexandria database", "space_group": "P-4m2", "cell": {"a": 4.716, "c": 12.354}, "sites": [["Sr", "2g", 0, 0.5, 0.2568], ["Mg", "1a", 0, 0, 0], ["Mg", "1b", 0.5, 0.5, 0], ["Mg", "2g", 0, 0.5, 0.6328], ["Al", "1c", 0.5, 0.5, 0.5], ["Sn", "1d", 0, 0, 0.5], ["Sn", "2g", 0, 0.5, 0.8591]]}}, "notes_on_the_results": {"notes": ["No moments survive from a start with parallel spins."]}, "run_times": {"relaxation_and_ground_state": ["The learned potential PET-MAD, first guess at the structure, which DFT may not use (10 atoms): 16 s on 4 vCPUs (AMD EPYC).", "r²SCAN single point, 4 runs (10 atoms): from 9 s (128 k-points, light settings) to 24 s (128 k-points, spin-polarised, light settings) on 4 vCPUs (AMD EPYC), summing to 67 s.", "r²SCAN relaxation (10 atoms, 128 k-points, 5 steps): 26 s on 4 vCPUs (AMD EPYC).", "r²SCAN single point with band energies (10 atoms, 196 k-points, bands at 104 k-points): 14 s on 16 vCPUs (AMD EPYC).", "r²SCAN single point with density of states (10 atoms, 72 k-points, 576-point k-mesh for the density of states): 26 s on 4 vCPUs (AMD EPYC).", "r²SCAN+SOC single point with density of states (10 atoms, 72 k-points, 576-point k-mesh for the density of states): 26 s on 16 vCPUs (AMD EPYC).", "Together these used 20 vCPU-minutes."]}}